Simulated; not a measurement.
{"formula": "Ba2Pd3Ga4Ge", "space_group": "P-4m2", "property": "Bader charges", "method": {"name": "r²SCAN, with Bader's analysis of the density", "program": "our DFT code", "known_error": "In our tests on over 100 crystals, our DFT code's and VASP's mean charges of an element differed by 0.01 e in the median, and by about 0.3 e at most, in perchlorates, where our DFT code's match a calculation with all the electrons."}, "notes": ["Sites are numbered by element in the order of the structure's list, and are given only where an element's atoms differ by 0.05 e or more.", "A Bader charge is not an oxidation state: in a salt it's usually smaller, and in an alloy it also counts how the atoms share the space.", "Our own script averages the atoms' charges, and gives any maximum of the density on a bond between two like atoms of a non-metal or metalloid to those atoms.", "Electrons between the atoms, as in an electride, count as an atom's unless the density has a maximum there."], "structure": {"cell": {"a": 4.511, "c": 10.582}, "sites": [["Ba", "2g", 0, 0.5, 0.2481], ["Pd", "1a", 0, 0, 0], ["Pd", "2g", 0, 0.5, 0.6204], ["Ga", "1c", 0.5, 0.5, 0.5], ["Ga", "1d", 0, 0, 0.5], ["Ga", "2g", 0, 0.5, 0.8693], ["Ge", "1b", 0.5, 0.5, 0]], "relaxed_in": "r²SCAN", "starting_structure": "a calculated one from the Alexandria database"}, "values": {"mean_charges_e": {"Ba": 1.25, "Pd": -0.86, "Ga": 0.15, "Ge": -0.51}, "charges_of_unlike_sites_e": {"Pd1": -0.71, "Pd2": -0.94, "Ga1": 0.23, "Ga2": 0.22, "Ga3": 0.07}, "mean_basin_volumes_Å3": {"Ba": 25.1, "Pd": 23.6, "Ga": 18.0, "Ge": 22.5}}, "ground_state": {"method": "r²SCAN", "program": "our DFT code", "energy_above_hull_meV_per_atom": 68, "magnetic_order": "none"}, "run_times": {"this_property": ["Our DFT code, r²SCAN single point with Bader charges (10 atoms, 384 k-points): 46 s on 4 vCPUs (AMD EPYC)."]}}